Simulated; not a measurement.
{"formula": "Bi", "space_group": "Im-3m", "property": "surface energy and work function", "of": {"face": "(1 0 0)", "termination": "Bi, with Bi at 1.97 Å beneath it as cut"}, "method": {"name": "r²SCAN+rVV10 on a slab", "program": "dft", "known_error": "In our r²SCAN tests, work functions were 0.2 eV too low on average and up to 0.7 (37 faces of 16 crystals), and five elements' mean surface energies within 21% of measurement; compounds' are untested."}, "notes": ["The surface stress is rough: in our test on one face of a metal, it went from 0.8 to 1.9 N/m with the mesh and the thickness.", "The cut breaks 25.8 Bi–Bi (3.41 Å) bonds per nm², for the two new faces together.", "The slab is bare and stoichiometric. A learned potential (PET-OMat) chose its cut and starting positions, from which r²SCAN+rVV10 relaxed it, with its middle held. A reconstruction may have been missed, and no other thickness was tried.", "The values leave out spin–orbit coupling."], "caution": "Some of these results are doubtful; see the notes after them.", "structure": {"cell": {"a": 3.939}, "sites": [["Bi", "2a", 0, 0, 0]], "relaxed_in": "r²SCAN+rVV10", "starting_structure": "a calculated one from the Materials Project", "slab": {"atoms": 8, "thickness_A": 15.8, "surface_cell": {"a": 3.94, "b": 3.94, "gamma": 90.0}}}, "values": {"surface_energy_J_per_m2": 0.46, "work_function_eV": 4.29, "tensile_surface_stress_averaged_over_directions_N_per_m": 0.3, "outer_atoms_move_out_from_slab_middle_A": {"Bi": -0.07}}, "measured": ["Measured on Bi (phase not stated): mean surface energy 0.55 J/m² (523 K).", "Measured on Bi (A7, R-3m): work function 4.36 eV (photoelectric).", "Measured on Bi (rhombohedral, R-3m): work function 4.4 eV (photoelectric).", "Measured on Bi (R-3m): work function 4.22 eV (relatively uncertain value, photoemission)."], "ground_state": {"method": "r²SCAN+rVV10", "program": "dft", "energy_above_hull_meV_per_atom": 187, "magnetic_order": "none"}, "notes_on_the_results": {"notes": ["Relaxed in a learned potential, the crystal itself gains a little by distorting, which may have lowered this surface energy by up to 0.02 J/m².", "Another cut of this face, which the learned potential puts about as low or lower, wasn't calculated to the end or failed a check.", "The remaining notes are on the crystal's structure and ground state.", "Another structure of this formula, a measured one (COD 9009658) in space group R-3m, lies 187 meV per atom below the crystal."]}, "run_times": {"this_property": ["The learned potential PET-OMat, first guess at the structure, which DFT may not use (1 atom): 7 s on 4 vCPUs (AMD EPYC).", "The learned potential PET-OMat, screening and relaxations of candidate slabs, 2 runs (at most 112 atoms): 13 s (1 face) and 56 s (7 faces) on 16 vCPUs.", "r²SCAN+rVV10 relaxation in a fixed cell, 2 runs (cell with vacuum): 10 s (8 atoms, 100 k-points, 5 steps) and 12 s (16 atoms, 49 k-points, 4 steps) on 16 vCPUs (AMD EPYC).", "r²SCAN+rVV10 single point, 3 runs: from 18 s (1 atom, 6,468 k-points) to 25 s (2 atoms, 3,300 k-points) on 4 vCPUs (AMD EPYC), summing to 62 s.", "r²SCAN+rVV10 single point (16 atoms, 100 k-points, cell with vacuum): 19 s on 16 vCPUs (AMD EPYC).", "Together these used 34 vCPU-minutes.", "These runs were for 2 cuts of its faces together."]}}